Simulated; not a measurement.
{"formula": "Y2MnIr4P3", "space_group": "P-4m2", "property": "magnetic ground state among collinear orders", "method": {"name": "r²SCAN", "program": "dft", "known_error": "On metals of V to Ni other than oxides and halides in our tests, it told rightly whether a magnet has a net moment or is an antiferromagnet in 82 of 96, made strong magnets' net moments 14% too large on average, and gave moments to 13 of 22 that have no magnetic order. Its competing phases and elements may have used any of our builds. Put on one zero, their energies agreed within 0.13 meV per atom in nine of ten, but about one magnetic run in fifty ended in another state."}, "notes": ["The moments are spins alone, and a site's is that within a sphere whose radius is about 0.4 of its atom's shortest bond.", "The values with spin–orbit coupling rest on a further run, with no atom moved and the spins started along c. All the others leave it out.", "Plain r²SCAN's moments in the antiferromagnetic metals that we tested were about right where the measured ones are large, but 1 to 2 μB too high where those are about 2 μB or less. Plain r²SCAN also gives moments, small or large, to many metals that have no magnetic order."], "caution": "Some of these results are doubtful; see the notes after them.", "structure": {"cell": {"a": 4.037, "c": 9.913}, "sites": [["Y", "2g", 0, 0.5, 0.2515], ["Mn", "1a", 0, 0, 0], ["Ir", "1c", 0.5, 0.5, 0.5], ["Ir", "1d", 0, 0, 0.5], ["Ir", "2g", 0, 0.5, 0.8668], ["P", "1b", 0.5, 0.5, 0], ["P", "2g", 0, 0.5, 0.6379]], "relaxed_in": "r²SCAN", "starting_structure": "a calculated one from the Alexandria database"}, "values": {"magnetic_order": "antiferromagnetic", "kind_of_order_is_decided_in_this_method": true, "net_moment_μB_per_formula_unit": 0.0, "site_moments_μB": {"Mn": [3.1, -3.1]}, "with_spin_orbit": {"sizes_of_spin_moments_μB": {"Mn": 3.1}}, "without_it_on_the_same_k_points": {"sizes_of_spin_moments_μB": {"Mn": 3.11}}, "list_of_orders": [{"order": "spins opposed in all of the Mn–Mn pairs at 4.01 Å and half at 10.08 Å", "energy_meV_per_magnetic_atom": -223}, {"order": "the ground state's order (spins opposed in all of the Mn–Mn pairs at 4.01 Å and none at 10.08 Å)", "energy_meV_per_magnetic_atom": -223}, {"order": "spins opposed in all of the Mn–Mn pairs at 4.01 Å and all at 10.08 Å", "energy_meV_per_magnetic_atom": -221}, {"order": "spins opposed in half of the Mn–Mn pairs at 4.01 Å and none at 10.08 Å", "energy_meV_per_magnetic_atom": -139}, {"order": "parallel spins", "energy_meV_per_magnetic_atom": 0}]}, "ground_state": {"method": "r²SCAN", "program": "dft", "energy_above_hull_meV_per_atom": 46}, "notes_on_the_results": {"notes": ["By their coarse meshes of k-points, the list's energies can be several meV off.", "Spins are opposed in all of the Mn–Mn pairs at 4.04 Å and in none at 5.71 Å. The spins form alternating (110) layers, 2.9 Å apart.", "This is the lowest state found from seven collinear starts. The list's distances and energies, per Mn, are from rougher runs with fewer k-points, on the structure relaxed from parallel spins. With the two compared states relaxed and with the full k-points, this state lies 273 meV per Mn below parallel spins. The order that is lowest in the list ends 2.8 meV per Mn above this one. The list leaves out further states, from −135 up."]}}